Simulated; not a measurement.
{"series": "A free film of monoclinic (P2₁/c) HfO2 with (101) faces, 8 layers of cations thick, at its crystal's own lattice, with n × (H2O taken up) on each face of the cell", "what_changes": "the number n", "about": "These values are gathered from the members' own records, and the series may have further members that aren't given here. A pair of members is compared in the methods that have both. The methods disagree on it if two put it in opposite orders, each by more than any stated margin, and it's otherwise too close to tell if one is within that margin. Signs are counted likewise. A percentage is null where the mean size is within the margin. Agreement between methods doesn't show that they're right.", "quantities": [{"quantity": "the mean surface energy of its two faces, against free H2O at 0 K, in J/m²", "methods_and_checks": ["Single points, in VASP unless another code is named, on r²SCAN+rVV10 structures that the learned potential PET-MAD searched, at 0 K with static nuclei. One-shot HSE06 is HSE06's energy and levels on r²SCAN+rVV10's orbitals, without self-consistency. r²SCAN+rVV10's adsorption energies of water, with no vibrations, against 10 heats measured on oxides' powders: 39% off on average (our mark is 25%), and 10 are too large in size; the changes between them are 59% off (mark 50%), and 26 of 33 go the right way. This missed our marks. r²SCAN+rVV10's adsorption energies of water and ammonia, with no vibrations, against 6 from thermal desorption off single faces of TiO2 and MgO: 24% off on average (our mark is 25%), and 5 are too large in size; the changes between them are 40% off (mark 50%), and 6 of 6 go the right way. This met our marks. r²SCAN+rVV10's surface energies with water, against 7 measured on powders: 62% off on average (our mark is 25%), and 0 are too large in size; the changes between them are 92% off (mark 50%), and 13 of 17 go the right way. This missed our marks. A search with twice the effort, from another seed, found a lower form, by over 0.02 J/m², in 3 of 34 films with an ending or moved ions that keep their phase. The largest gain was 0.09 J/m², or 8% of their mean surface energy. The records give the forms so found, but a film with no such start may have missed as much."], "members": [{"member": "n = 2", "r²SCAN+rVV10": 0.472, "r²SCAN": 0.332, "PBEsol": 0.303, "LDA": 0.245, "one-shot HSE06": 0.318}, {"member": "n = 3", "r²SCAN+rVV10": 0.076, "r²SCAN": -0.009, "PBEsol": -0.042, "LDA": -0.234, "one-shot HSE06": 0.043}], "agreement": {"margin": 0.02, "all methods": {"on_each_member's_sign": {"agree": 1, "disagree": 1}, "on_each_pair's_order": {"agree": 1, "disagree": 0}}, "r²SCAN against r²SCAN+rVV10": {"on_each_member's_sign": {"agree": 1, "disagree": 0, "too_close_to_tell": 1}, "on_each_pair's_order": {"agree": 1, "disagree": 0}, "mean_difference": -0.112, "mean_absolute_difference_as_percent_of_the_mean_size": 41.1, "mean_absolute_difference_in_changes_between_members_as_percent_of_their_mean_size": 13.9}, "PBEsol against r²SCAN+rVV10": {"on_each_member's_sign": {"agree": 1, "disagree": 1}, "on_each_pair's_order": {"agree": 1, "disagree": 0}, "mean_difference": -0.143, "mean_absolute_difference_as_percent_of_the_mean_size": 52.4, "mean_absolute_difference_in_changes_between_members_as_percent_of_their_mean_size": 12.9}, "LDA against r²SCAN+rVV10": {"on_each_member's_sign": {"agree": 1, "disagree": 1}, "on_each_pair's_order": {"agree": 1, "disagree": 0}, "mean_difference": -0.268, "mean_absolute_difference_as_percent_of_the_mean_size": 98.0, "mean_absolute_difference_in_changes_between_members_as_percent_of_their_mean_size": 21.0}, "one-shot HSE06 against r²SCAN+rVV10": {"on_each_member's_sign": {"agree": 2, "disagree": 0}, "on_each_pair's_order": {"agree": 1, "disagree": 0}, "mean_difference": -0.0935, "mean_absolute_difference_as_percent_of_the_mean_size": 34.1, "mean_absolute_difference_in_changes_between_members_as_percent_of_their_mean_size": 30.6}}}, {"quantity": "the film's energy over the compound's usual crystal, against free H2O at 0 K, in meV per cation", "methods_and_checks": ["Single points, in VASP unless another code is named, on r²SCAN+rVV10 structures that the learned potential PET-MAD searched, at 0 K with static nuclei. One-shot HSE06 is HSE06's energy and levels on r²SCAN+rVV10's orbitals, without self-consistency. r²SCAN+rVV10's adsorption energies of water, with no vibrations, against 10 heats measured on oxides' powders: 39% off on average (our mark is 25%), and 10 are too large in size; the changes between them are 59% off (mark 50%), and 26 of 33 go the right way. This missed our marks. r²SCAN+rVV10's adsorption energies of water and ammonia, with no vibrations, against 6 from thermal desorption off single faces of TiO2 and MgO: 24% off on average (our mark is 25%), and 5 are too large in size; the changes between them are 40% off (mark 50%), and 6 of 6 go the right way. This met our marks. r²SCAN+rVV10's surface energies with water, against 7 measured on powders: 62% off on average (our mark is 25%), and 0 are too large in size; the changes between them are 92% off (mark 50%), and 13 of 17 go the right way. This missed our marks. A search with twice the effort, from another seed, found a lower form, by over 0.02 J/m², in 3 of 34 films with an ending or moved ions that keep their phase. The largest gain was 0.09 J/m², or 8% of their mean surface energy. The records give the forms so found, but a film with no such start may have missed as much."], "members": [{"member": "n = 2", "r²SCAN+rVV10": 150.4, "r²SCAN": 105.9, "PBEsol": 96.6, "LDA": 78.0, "one-shot HSE06": 101.3}, {"member": "n = 3", "r²SCAN+rVV10": 24.1, "r²SCAN": -3.0, "PBEsol": -13.5, "LDA": -74.5, "one-shot HSE06": 13.8}], "agreement": {"margin": 3.0, "all methods": {"on_each_member's_sign": {"agree": 1, "disagree": 1}, "on_each_pair's_order": {"agree": 1, "disagree": 0}}, "r²SCAN against r²SCAN+rVV10": {"on_each_member's_sign": {"agree": 1, "disagree": 0, "too_close_to_tell": 1}, "on_each_pair's_order": {"agree": 1, "disagree": 0}, "mean_difference": -35.8, "mean_absolute_difference_as_percent_of_the_mean_size": 41.0, "mean_absolute_difference_in_changes_between_members_as_percent_of_their_mean_size": 13.8}, "PBEsol against r²SCAN+rVV10": {"on_each_member's_sign": {"agree": 1, "disagree": 1}, "on_each_pair's_order": {"agree": 1, "disagree": 0}, "mean_difference": -45.7, "mean_absolute_difference_as_percent_of_the_mean_size": 52.4, "mean_absolute_difference_in_changes_between_members_as_percent_of_their_mean_size": 12.8}, "LDA against r²SCAN+rVV10": {"on_each_member's_sign": {"agree": 1, "disagree": 1}, "on_each_pair's_order": {"agree": 1, "disagree": 0}, "mean_difference": -85.5, "mean_absolute_difference_as_percent_of_the_mean_size": 98.0, "mean_absolute_difference_in_changes_between_members_as_percent_of_their_mean_size": 20.7}, "one-shot HSE06 against r²SCAN+rVV10": {"on_each_member's_sign": {"agree": 2, "disagree": 0}, "on_each_pair's_order": {"agree": 1, "disagree": 0}, "mean_difference": -29.7, "mean_absolute_difference_as_percent_of_the_mean_size": 34.0, "mean_absolute_difference_in_changes_between_members_as_percent_of_their_mean_size": 30.7}}}, {"quantity": "the film's gap, in eV", "methods_and_checks": ["Single points, in VASP unless another code is named, on r²SCAN+rVV10 structures that the learned potential PET-MAD searched, at 0 K with static nuclei. One-shot HSE06 is HSE06's energy and levels on r²SCAN+rVV10's orbitals, without self-consistency. The crystals' ionisation energies in HSE06, one-shot or self-consistent, against 9 from photoemission on oxides and GaN: 7% off on average (our mark is 10%), and 3 are too large in size; the changes between them are 71% off (mark 50%), and 24 of 27 go the right way. This missed our marks. A search with twice the effort, from another seed, found a lower form, by over 0.02 J/m², in 3 of 34 films with an ending or moved ions that keep their phase. The largest gain was 0.09 J/m², or 8% of their mean surface energy. The records give the forms so found, but a film with no such start may have missed as much. With hydrogen on the faces, the levels depend on which of several nearly tied arrangements is lowest. In 33 of our first 94 watered films with several forms, those within 0.1 eV of each other differed by over 0.5 eV in the vacuum's step, and by up to 1.9 eV, or 30% of an ionisation energy. One-shot gaps are wider than self-consistent ones by 10% in TiO2, 32% in CeO2, and within 5% of them in our other compounds that had both."], "members": [{"member": "n = 2", "r²SCAN+rVV10": 4.86, "one-shot HSE06": 6.11}, {"member": "n = 3", "r²SCAN+rVV10": 4.87, "one-shot HSE06": 6.08}], "agreement": {"margin": 0.05, "one-shot HSE06 against r²SCAN+rVV10": {"on_each_member's_sign": {"agree": 2, "disagree": 0}, "on_each_pair's_order": {"agree": 0, "disagree": 0, "too_close_to_tell": 1}, "mean_difference": 1.23, "mean_absolute_difference_as_percent_of_the_mean_size": 25.3, "mean_absolute_difference_in_changes_between_members_as_percent_of_their_mean_size": null}}}, {"quantity": "the crystal's ionisation energy through the film's faces, as their mean, in eV", "methods_and_checks": ["Single points, in VASP unless another code is named, on r²SCAN+rVV10 structures that the learned potential PET-MAD searched, at 0 K with static nuclei. One-shot HSE06 is HSE06's energy and levels on r²SCAN+rVV10's orbitals, without self-consistency. The crystals' ionisation energies in HSE06, one-shot or self-consistent, against 9 from photoemission on oxides and GaN: 7% off on average (our mark is 10%), and 3 are too large in size; the changes between them are 71% off (mark 50%), and 24 of 27 go the right way. This missed our marks. A search with twice the effort, from another seed, found a lower form, by over 0.02 J/m², in 3 of 34 films with an ending or moved ions that keep their phase. The largest gain was 0.09 J/m², or 8% of their mean surface energy. The records give the forms so found, but a film with no such start may have missed as much. With hydrogen on the faces, the levels depend on which of several nearly tied arrangements is lowest. In 33 of our first 94 watered films with several forms, those within 0.1 eV of each other differed by over 0.5 eV in the vacuum's step, and by up to 1.9 eV, or 30% of an ionisation energy. One-shot gaps are wider than self-consistent ones by 10% in TiO2, 32% in CeO2, and within 5% of them in our other compounds that had both."], "members": [{"member": "n = 2", "r²SCAN+rVV10": 7.1, "one-shot HSE06": 7.84}, {"member": "n = 3", "r²SCAN+rVV10": 6.08, "one-shot HSE06": 6.81}], "agreement": {"margin": 0.05, "one-shot HSE06 against r²SCAN+rVV10": {"on_each_member's_sign": {"agree": 2, "disagree": 0}, "on_each_pair's_order": {"agree": 1, "disagree": 0}, "mean_difference": 0.735, "mean_absolute_difference_as_percent_of_the_mean_size": 11.2, "mean_absolute_difference_in_changes_between_members_as_percent_of_their_mean_size": 1.0}}}, {"quantity": "the energy of the change from the bare film, against free H2O at 0 K, in eV for each (H2O taken up)", "methods_and_checks": ["Single points, in VASP unless another code is named, on r²SCAN+rVV10 structures that the learned potential PET-MAD searched, at 0 K with static nuclei. One-shot HSE06 is HSE06's energy and levels on r²SCAN+rVV10's orbitals, without self-consistency. r²SCAN+rVV10's adsorption energies of water, with no vibrations, against 10 heats measured on oxides' powders: 39% off on average (our mark is 25%), and 10 are too large in size; the changes between them are 59% off (mark 50%), and 26 of 33 go the right way. This missed our marks. r²SCAN+rVV10's adsorption energies of water and ammonia, with no vibrations, against 6 from thermal desorption off single faces of TiO2 and MgO: 24% off on average (our mark is 25%), and 5 are too large in size; the changes between them are 40% off (mark 50%), and 6 of 6 go the right way. This met our marks. r²SCAN+rVV10's surface energies with water, against 7 measured on powders: 62% off on average (our mark is 25%), and 0 are too large in size; the changes between them are 92% off (mark 50%), and 13 of 17 go the right way. This missed our marks. A search with twice the effort, from another seed, found a lower form, by over 0.02 J/m², in 3 of 34 films with an ending or moved ions that keep their phase. The largest gain was 0.09 J/m², or 8% of their mean surface energy. The records give the forms so found, but a film with no such start may have missed as much."], "members": [{"member": "n = 2", "r²SCAN+rVV10": -2.104, "r²SCAN": -1.958, "PBEsol": -1.859, "LDA": -2.25, "one-shot HSE06": -1.77}, {"member": "n = 3", "r²SCAN+rVV10": -1.739, "r²SCAN": -1.595, "PBEsol": -1.533, "LDA": -1.906, "one-shot HSE06": -1.413}], "agreement": {"margin": 0.03, "all methods": {"on_each_member's_sign": {"agree": 2, "disagree": 0}, "on_each_pair's_order": {"agree": 1, "disagree": 0}}, "r²SCAN against r²SCAN+rVV10": {"on_each_member's_sign": {"agree": 2, "disagree": 0}, "on_each_pair's_order": {"agree": 1, "disagree": 0}, "mean_difference": 0.145, "mean_absolute_difference_as_percent_of_the_mean_size": 7.5, "mean_absolute_difference_in_changes_between_members_as_percent_of_their_mean_size": 0.5}, "PBEsol against r²SCAN+rVV10": {"on_each_member's_sign": {"agree": 2, "disagree": 0}, "on_each_pair's_order": {"agree": 1, "disagree": 0}, "mean_difference": 0.226, "mean_absolute_difference_as_percent_of_the_mean_size": 11.7, "mean_absolute_difference_in_changes_between_members_as_percent_of_their_mean_size": 10.7}, "LDA against r²SCAN+rVV10": {"on_each_member's_sign": {"agree": 2, "disagree": 0}, "on_each_pair's_order": {"agree": 1, "disagree": 0}, "mean_difference": -0.156, "mean_absolute_difference_as_percent_of_the_mean_size": 8.1, "mean_absolute_difference_in_changes_between_members_as_percent_of_their_mean_size": 5.8}, "one-shot HSE06 against r²SCAN+rVV10": {"on_each_member's_sign": {"agree": 2, "disagree": 0}, "on_each_pair's_order": {"agree": 1, "disagree": 0}, "mean_difference": 0.33, "mean_absolute_difference_as_percent_of_the_mean_size": 17.2, "mean_absolute_difference_in_changes_between_members_as_percent_of_their_mean_size": 2.2}}}, {"quantity": "the mean surface stress, in N/m", "methods_and_checks": ["Single points, in VASP unless another code is named, on r²SCAN+rVV10 structures that the learned potential PET-MAD searched, at 0 K with static nuclei. One-shot HSE06 is HSE06's energy and levels on r²SCAN+rVV10's orbitals, without self-consistency. It hasn't been checked against measurements. A search with twice the effort, from another seed, found a lower form, by over 0.02 J/m², in 3 of 34 films with an ending or moved ions that keep their phase. The largest gain was 0.09 J/m², or 8% of their mean surface energy. The records give the forms so found, but a film with no such start may have missed as much."], "members": [{"member": "n = 2", "r²SCAN+rVV10": 0.03}, {"member": "n = 3", "r²SCAN+rVV10": -0.15}]}]}